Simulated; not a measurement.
{"formula": "CaAgSF", "space_group": "P4/nmm", "property": "band gap", "method": {"name": "HSE06, without phonons or spin–orbit coupling, but for the values that name the coupling", "program": "dft", "known_error": "In our tests on 80 compounds of Cu or Ag, HSE06 missed the measured gap by 0.35 eV on average, and was usually too narrow."}, "values": {"band_gap_eV": 2.32, "gap_type": "direct", "valence_top_at": "Γ", "conduction_bottom_at": "Γ", "least_direct_gap_eV": 2.32, "band_gap_with_spin_orbit_eV": 2.31}, "structure": {"origin_choice": 2, "cell": {"a": 3.913, "c": 8.941}, "sites": [["Ag", "2a", 0.75, 0.25, 0], ["Ca", "2c", 0.25, 0.25, 0.3554], ["S", "2c", 0.25, 0.25, 0.7931], ["F", "2b", 0.75, 0.25, 0.5]], "relaxed_in": "r²SCAN", "starting_structure": "a calculated one from the Alexandria database"}, "ground_state": {"method": "r²SCAN", "program": "dft", "energy_above_hull_meV_per_atom": 39, "band_gap_eV": 1.71, "magnetic_order": "none"}, "notes_on_the_results": {"notes": ["The gap with spin–orbit coupling is HSE06's, less the 0.01 eV that the coupling takes from the gap in r²SCAN on this structure."]}, "run_times": {"this_property": ["HSE06 single point (8 atoms, 64 k-points): 10 s on 16 vCPUs (AMD EPYC).", "r²SCAN+SOC single point with band energies (8 atoms, 64 k-points, with a search for the band edges over many further k-points): 7 s on 16 vCPUs (AMD EPYC).", "Together these used 4.5 vCPU-minutes.", "Of these, the runs added for a study of the band edges with spin–orbit coupling (methods run: r²SCAN+SOC) used 1.9 vCPU-minutes.", "A calculation may also rest on runs that weren't added for it."]}}